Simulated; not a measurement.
{"material": "La₀.₅Bi₀.₅AlO₃/SrZr₀.₅Ge₀.₅O₃ on LSAT(001)", "family": "junctions of perovskite oxides", "design": {"substrate": "LSAT", "face": "001", "first": "La0.5Bi0.5AlO3", "second": "SrZr0.5Ge0.5O3"}, "junction": "La₀.₅Bi₀.₅AlO₃/SrZr₀.₅Ge₀.₅O₃ on LSAT(001)", "structure": "perovskite", "substrate": "LSAT", "face": "(001)", "method": {"program": "dft", "version": "0.2.0 for most permittivities and relaxations of superlattices", "settings": "PAW at 520 eV. Each layer is relaxed in r²SCAN as a strained bulk crystal. Its band edges are those of a dielectric-dependent hybrid, which is PBE0 with its share of exact exchange set once to the inverse of the layer's electronic permittivity in r²SCAN. r²SCAN adds the shifts from a finer k-mesh and from spin–orbit coupling. The potentials at the atoms of an r²SCAN superlattice line up the two layers, whose middles are held while the interfaces relax, and the barriers are the mean of its two interfaces'."}, "check_against_measurements": {"summary": "The barrier for holes was compared with five measured junctions (Schafranek et al., 2011; Treske et al., 2015; Baniecki et al., 2017; Kim et al., 2019; Hoffmann et al., 2026), which are too few for a verdict. Two of the five are photoemission values that their authors think 0.3 and 0.4 eV too small, and two more junctions were left out since laboratories disagree. Its mean error was 0.58 eV in a value, more than the measured values' mean size of 0.34 eV, and 0.43 eV in a change between two junctions, which beats predicting no change (0.73 eV) only through one of the five. Two barriers calculated as 1.1 eV were measured as 0.16 and 0.30 eV, and one calculated as −0.54 eV as 0.15 eV. HSE06, which hadn't been chosen beforehand, did better on the same five, with 0.37 eV in a value and 0.16 eV in a change. The barrier for electrons did worse than predicting no change, with a mean error of 1.2 eV on six junctions, whose values were derived from valence offsets and gaps, or from tunnelling fits that their authors call underestimates (Kim et al., 2017 and 2019; Cho et al., 2021). Alloys and the gaps are unchecked.", "properties": {"barrier for holes": {"bar": "missed, with too few cases, an error in a change of 0.43 eV, against a bar of 0.35 and 0.73 for predicting no change, and an error in a value of 0.58 eV, against a bar of 0.17", "least_change_taken_as_resolved": "0.75 eV"}}, "failed": {"barrier for electrons": "an error in a change of 0.83 eV, against a bar of 0.13 and 0.27 for predicting no change"}}, "warnings": "An alloy is one small ordered cell, the interfaces are undoped, and the atoms don't vibrate. Whether a layer could be grown, or would relax its strain, separate or take another structure, is untested. Each bulk layer keeps a centre of inversion, so a ferroelectric is calculated unpolarised. The superlattice's free planes can polarise. In five junctions with a titanate, barring their moves in the plane changed the r²SCAN line-up by up to 0.05 eV. Relaxed in the DFT code's r²SCAN, eleven alloys' lattice constants lay from 0.1% below to 0.8% above the interpolated ones, so an alloy's strains can be out by that much. Two B cations in equal amounts are in rock-salt order, whose gap may be far from a random alloy's. The layers share an AO plane at one interface and a BO₂ plane at the other, and the barriers are the mean of the two. Those planes leave no charge even where the cations' valences differ, so any electron gas is left out.", "definitions": "The barrier for electrons is the second layer's conduction edge less the first's, and that for holes is the first's valence edge less the second's. Of the four methods, the last is the result, and the only one that the check against measurements speaks of. The substrate only sets the lattice in the plane. Strain is positive under tension, against a lattice that in an alloy is interpolated linearly between calculated ones.", "barriers_from_the_first_layer_into_the_second_eV": {"r²SCAN": {"electrons": 0.592, "holes": 0.345}, "HSE06": {"electrons": 0.821, "holes": 0.506}, "dielectric-dependent hybrid": {"electrons": 0.949, "holes": 0.765}, "that hybrid with spin–orbit coupling": {"electrons": 1.698, "holes": 0.743}}, "calculated_alignment": "straddling (type I)", "layers": [{"material": "La₀.₅Bi₀.₅AlO₃", "is_an_ordered_model_of_an_alloy": true, "strains_along_the_cell_vectors_in_the_plane_percent": [2.0, 2.0], "principal_strains_in_the_plane_percent": [2.0, 2.0], "strain_along_the_growth_percent": -1.54, "mean_bonds_A": {"Al–O": 1.924}, "mean_B_O_B_angles_degrees": {"in the plane": 168.0, "across the plane": 162.1}, "electronic_permittivity_r2scan": 5.07, "share_of_exact_exchange": 0.197, "orbitals_of_the_edges_r2scan": {"valence": {"O 2p": 0.882, "La 5d": 0.007, "La 4f": 0.008, "Bi 6s": 0.086, "Bi 6p": 0.009}, "conduction": {"O 2s": 0.107, "O 2p": 0.152, "Al 3s": 0.011, "Al 3p": 0.008, "La 5d": 0.182, "Bi 6p": 0.537}}, "gap_eV": {"r²SCAN": 4.073, "HSE06": 4.792, "dielectric-dependent hybrid": 5.104, "that hybrid with spin–orbit coupling": 4.371}, "structure_before_relaxing_A": {"symbols": ["O", "O", "O", "O", "O", "O", "O", "O", "O", "O", "O", "O", "Al", "Al", "Al", "Al", "La", "Bi", "La", "Bi"], "cell": [[5.463, 0.0, 0.0], [0.0, 5.463, 0.0], [0.0, 0.0, 7.485628]], "positions": [[1.229175, 1.502325, -0.187129], [3.960675, 1.229175, 0.187129], [1.502325, 4.233825, -0.187129], [4.233825, 3.960675, 0.187129], [0.273167, 0.0, 1.871407], [2.458333, 2.7315, 1.871407], [1.229175, 1.502325, 3.929943], [3.960675, 1.229175, 3.555685], [1.502325, 4.233825, 3.929943], [4.233825, 3.960675, 3.555685], [-0.273167, 0.0, 5.614221], [3.004667, 2.7315, 5.614221], [0.0, 0.0, 0.0], [2.7315, 2.7315, 0.0], [0.0, 0.0, 3.742814], [2.7315, 2.7315, 3.742814], [2.7315, 0.0, 1.871407], [0.0, 2.7315, 1.871407], [2.7315, 0.0, 5.614221], [0.0, 2.7315, 5.614221]]}, "structure_after_relaxing_A": {"symbols": ["O", "O", "O", "O", "O", "O", "O", "O", "O", "O", "O", "O", "Al", "Al", "Al", "Al", "La", "Bi", "La", "Bi"], "cell": [[5.463, 0.0, 0.0], [0.0, 5.463, 0.0], [0.0, 0.0, 7.458187]], "positions": [[1.329369, 1.400956, 7.295805], [4.053747, 1.311331, 0.224579], [1.409253, 4.151669, 7.233608], [4.133631, 4.062044, 0.162382], [0.265233, 0.10752, 1.864547], [2.431729, 2.765248, 1.864547], [1.329369, 1.400956, 3.891476], [4.053747, 1.311331, 3.504515], [1.409253, 4.151669, 3.953672], [4.133631, 4.062044, 3.566711], [5.197767, -0.10752, 5.59364], [3.031271, 2.697752, 5.59364], [-0.0, 0.0, 0.0], [2.7315, 2.7315, 0.0], [-0.0, 0.0, 3.729094], [2.7315, 2.7315, 3.729094], [2.749556, -0.086408, 1.864547], [0.024062, 2.444758, 1.864547], [2.713444, 0.086408, 5.59364], [-0.024062, 3.018242, 5.59364]]}}, {"material": "SrZr₀.₅Ge₀.₅O₃", "is_an_ordered_model_of_an_alloy": true, "strains_along_the_cell_vectors_in_the_plane_percent": [-2.36, -2.36], "principal_strains_in_the_plane_percent": [-2.36, -2.36], "strain_along_the_growth_percent": 2.28, "mean_bonds_A": {"Zr–O": 2.063, "Ge–O": 1.889}, "mean_B_O_B_angles_degrees": {"in the plane": 163.1, "across the plane": 180.0}, "electronic_permittivity_r2scan": 4.1, "share_of_exact_exchange": 0.244, "orbitals_of_the_edges_r2scan": {"valence": {"O 2p": 0.995}, "conduction": {"O 2s": 0.132, "O 2p": 0.114, "Zr 5s": 0.015, "Zr 4d": 0.477, "Ge 4s": 0.259}}, "gap_eV": {"r²SCAN": 5.009, "HSE06": 6.119, "dielectric-dependent hybrid": 6.818, "that hybrid with spin–orbit coupling": 6.812}, "structure_before_relaxing_A": {"symbols": ["O", "O", "O", "O", "O", "O", "O", "O", "O", "O", "O", "O", "Zr", "Ge", "Ge", "Zr", "Sr", "Sr", "Sr", "Sr"], "cell": [[5.463, 0.0, 0.0], [0.0, 5.463, 0.0], [0.0, 0.0, 8.027171]], "positions": [[1.229175, 1.502325, -0.200667], [3.960675, 1.229175, 0.200667], [1.502325, 4.233825, -0.200667], [4.233825, 3.960675, 0.200667], [0.273166, 0.0, 2.006793], [2.458334, 2.7315, 2.006793], [1.502325, 1.229175, 4.214253], [4.233825, 1.502325, 3.812918], [1.229175, 3.960675, 4.214253], [3.960675, 4.233825, 3.812918], [-0.273166, 0.0, 6.020378], [3.004666, 2.7315, 6.020378], [0.0, 0.0, 0.0], [2.7315, 2.7315, 0.0], [0.0, 0.0, 4.013585], [2.7315, 2.7315, 4.013585], [2.7315, 0.0, 2.006793], [0.0, 2.7315, 2.006793], [2.7315, 0.0, 6.020378], [0.0, 2.7315, 6.020378]]}, "structure_after_relaxing_A": {"symbols": ["O", "O", "O", "O", "O", "O", "O", "O", "O", "O", "O", "O", "Zr", "Ge", "Ge", "Zr", "Sr", "Sr", "Sr", "Sr"], "cell": [[5.463, 0.0, 0.0], [0.0, 5.463, 0.0], [-3.2e-05, 7e-06, 8.09314]], "positions": [[1.229999, 1.634026, 8.093136], [3.828977, 1.230024, 5e-06], [1.633991, 4.232983, 8.093135], [4.232969, 3.828981, 4e-06], [5.7e-05, 2.2e-05, 2.100001], [2.731427, 2.731481, 1.946569], [1.501453, 1.097484, 4.046574], [4.365507, 1.50148, 4.046565], [1.097461, 3.961527, 4.046576], [3.961515, 4.365523, 4.046566], [5.462911, -1.6e-05, 5.993139], [2.731541, 2.731526, 6.146571], [0.0, 0.0, 0.0], [2.7315, 2.7315, 0.0], [-1.6e-05, 3e-06, 4.04657], [2.731484, 2.731503, 4.04657], [2.731465, 1e-05, 2.023279], [1.9e-05, 2.731493, 2.023291], [2.731503, -4e-06, 6.069861], [-5e-05, 2.731514, 6.069849]]}}], "superlattice": {"thicknesses_A": {"La₀.₅Bi₀.₅AlO₃": 20.5, "SrZr₀.₅Ge₀.₅O₃": 26.3}, "atoms_held": [1, 3, 6, 8, 11, 14, 17, 20, 23, 26, 29, 31, 34, 36, 39, 42, 45, 48, 51, 53, 56, 59, 63, 66, 70, 73, 76, 79, 82, 85, 89, 92, 95, 98, 102, 105, 108, 111, 115, 118], "structure_before_relaxing_A": {"symbols": ["O", "O", "O", "O", "O", "O", "O", "O", "O", "O", "O", "O", "O", "O", "O", "O", "O", "O", "O", "O", "O", "O", "O", "O", "O", "O", "O", "O", "O", "O", "O", "O", "O", "Al", "Al", "Al", "Al", "Al", "Al", "Al", "Al", "Al", "Al", "Al", "La", "La", "La", "Bi", "Bi", "Bi", "La", "La", "Bi", "Bi", "Bi", "O", "O", "O", "O", "O", "O", "O", "O", "O", "O", "O", "O", "O", "O", "O", "O", "O", "O", "O", "O", "O", "O", "O", "O", "O", "O", "O", "O", "O", "O", "O", "O", "O", "O", "O", "O", "O", "O", "O", "Zr", "Zr", "Zr", "Ge", "Ge", "Ge", "Ge", "Ge", "Ge", "Ge", "Zr", "Zr", "Zr", "Sr", "Sr", "Sr", "Sr", "Sr", "Sr", "Sr", "Sr", "Sr", "Sr", "Sr", "Sr", "Sr"], "cell": [[5.463, 0.0, 0.0], [0.0, 5.463, 0.0], [-0.000104, 2.3e-05, 46.812719]], "positions": [[1.329265, 1.400979, 46.650337], [1.329369, 1.400956, 7.295805], [1.329369, 1.400956, 14.753992], [4.053747, 1.311331, 7.682766], [4.053747, 1.311331, 15.140953], [1.409149, 4.151692, 46.58814], [1.409253, 4.151669, 7.233608], [1.409253, 4.151669, 14.691795], [4.133631, 4.062044, 7.620569], [4.133631, 4.062044, 15.078756], [0.265233, 0.10752, 1.864547], [0.265233, 0.10752, 9.322734], [0.265233, 0.10752, 16.780921], [2.431729, 2.765248, 1.864547], [2.431729, 2.765248, 9.322734], [2.431729, 2.765248, 16.780921], [1.329369, 1.400956, 3.891476], [1.329369, 1.400956, 11.349663], [1.329369, 1.400956, 18.80785], [4.053747, 1.311331, 3.504515], [4.053747, 1.311331, 10.962702], [4.053747, 1.311331, 18.420889], [1.409253, 4.151669, 3.953672], [1.409253, 4.151669, 11.411859], [1.409253, 4.151669, 18.870046], [4.133631, 4.062044, 3.566711], [4.133631, 4.062044, 11.024898], [4.133631, 4.062044, 18.483085], [5.197767, 5.35548, 5.59364], [5.197767, 5.35548, 13.051827], [3.031271, 2.697752, 5.59364], [3.031271, 2.697752, 13.051827], [3.031271, 2.697752, 20.510014], [-0.0, 0.0, -0.0], [-0.0, 5.463, 7.458187], [-0.0, 5.463, 14.916374], [2.7315, 2.7315, 7.458187], [2.7315, 2.7315, 14.916374], [-0.0, 5.463, 3.729094], [-0.0, 5.463, 11.187281], [-0.0, 5.463, 18.645468], [2.7315, 2.7315, 3.729094], [2.7315, 2.7315, 11.187281], [2.7315, 2.7315, 18.645468], [2.749556, 5.376592, 1.864547], [2.749556, 5.376592, 9.322734], [2.749556, 5.376592, 16.780921], [0.024062, 2.444758, 1.864547], [0.024062, 2.444758, 9.322734], [0.024062, 2.444758, 16.780921], [2.713444, 0.086408, 5.59364], [2.713444, 0.086408, 13.051827], [5.438938, 3.018242, 5.59364], [5.438938, 3.018242, 13.051827], [5.438938, 3.018242, 20.510014], [1.230023, 1.634021, 22.533295], [1.229991, 1.634028, 30.626435], [1.229959, 1.634035, 38.719575], [3.828969, 1.230026, 22.533304], [3.828937, 1.230033, 30.626444], [3.828905, 1.23004, 38.719584], [3.828977, 1.230024, 5e-06], [1.634015, 4.232978, 22.533294], [1.633983, 4.232985, 30.626434], [1.633951, 4.232992, 38.719574], [4.232961, 3.828983, 22.533303], [4.232929, 3.82899, 30.626443], [4.232897, 3.828997, 38.719583], [4.232969, 3.828981, 4e-06], [4.9e-05, 2.4e-05, 24.6333], [1.7e-05, 3.1e-05, 32.72644], [-1.5e-05, 3.8e-05, 40.81958], [2.731419, 2.731483, 24.479868], [2.731387, 2.73149, 32.573008], [2.731355, 2.731497, 40.666148], [1.501445, 1.097486, 26.579873], [1.501413, 1.097493, 34.673013], [1.501381, 1.0975, 42.766153], [4.365499, 1.501482, 26.579864], [4.365467, 1.501489, 34.673004], [4.365435, 1.501496, 42.766144], [1.097453, 3.961529, 26.579875], [1.097421, 3.961536, 34.673015], [1.097389, 3.961543, 42.766155], [3.961507, 4.365525, 26.579865], [3.961475, 4.365532, 34.673005], [3.961443, 4.365539, 42.766145], [5.462935, 5.462979, 20.433298], [5.462903, 5.462986, 28.526438], [5.462871, 5.462993, 36.619578], [5.462839, 5.463, 44.712718], [2.731533, 2.731528, 28.67987], [2.731501, 2.731535, 36.77301], [2.731469, 2.731542, 44.86615], [-8e-06, 5.463002, 22.533299], [-4e-05, 5.463009, 30.626439], [-7.2e-05, 5.463016, 38.719579], [2.731492, 2.731502, 22.533299], [2.73146, 2.731509, 30.626439], [2.731428, 2.731516, 38.719579], [2.7315, 2.7315, -0.0], [-2.4e-05, 5.463005, 26.579869], [-5.6e-05, 5.463012, 34.673009], [-8.8e-05, 5.463019, 42.766149], [2.731476, 2.731505, 26.579869], [2.731444, 2.731512, 34.673009], [2.731412, 2.731519, 42.766149], [2.731457, 1.2e-05, 24.556578], [2.731425, 1.9e-05, 32.649718], [2.731393, 2.6e-05, 40.742858], [1.1e-05, 2.731495, 24.55659], [-2.1e-05, 2.731502, 32.64973], [-5.3e-05, 2.731509, 40.74287], [2.731527, 5.462991, 20.51002], [2.731495, 5.462998, 28.60316], [2.731463, 5.463005, 36.6963], [2.731431, 5.463012, 44.78944], [-5.8e-05, 2.731516, 28.603148], [5.46291, 2.731523, 36.696288], [5.462878, 2.73153, 44.789428]]}, "structure_after_relaxing_A": {"symbols": ["O", "O", "O", "O", "O", "O", "O", "O", "O", "O", "O", "O", "O", "O", "O", "O", "O", "O", "O", "O", "O", "O", "O", "O", "O", "O", "O", "O", "O", "O", "O", "O", "O", "Al", "Al", "Al", "Al", "Al", "Al", "Al", "Al", "Al", "Al", "Al", "La", "La", "La", "Bi", "Bi", "Bi", "La", "La", "Bi", "Bi", "Bi", "O", "O", "O", "O", "O", "O", "O", "O", "O", "O", "O", "O", "O", "O", "O", "O", "O", "O", "O", "O", "O", "O", "O", "O", "O", "O", "O", "O", "O", "O", "O", "O", "O", "O", "O", "O", "O", "O", "O", "Zr", "Zr", "Zr", "Ge", "Ge", "Ge", "Ge", "Ge", "Ge", "Ge", "Zr", "Zr", "Zr", "Sr", "Sr", "Sr", "Sr", "Sr", "Sr", "Sr", "Sr", "Sr", "Sr", "Sr", "Sr", "Sr"], "cell": [[5.463, 0.0, 0.0], [0.0, 5.463, 0.0], [-0.000104, 2.3e-05, 46.812719]], "positions": [[1.309251, 1.459751, 46.734278], [1.329369, 1.400956, 7.295805], [1.284108, 1.434879, 14.76333], [4.053747, 1.311331, 7.682766], [4.00524, 1.272567, 15.097333], [1.455914, 4.180562, 46.658419], [1.409253, 4.151669, 7.233608], [1.418994, 4.170583, 14.710619], [4.133631, 4.062044, 7.620569], [4.142456, 4.04373, 15.07178], [0.17729, 0.10619, 1.798545], [0.265233, 0.10752, 9.322734], [0.215784, 0.126472, 16.771608], [2.506729, 2.776732, 1.822582], [2.431729, 2.765248, 9.322734], [2.450819, 2.733784, 16.76457], [1.42196, 1.310556, 3.793013], [1.329369, 1.400956, 11.349663], [1.235753, 1.489936, 18.755825], [4.129514, 1.397558, 3.503037], [4.053747, 1.311331, 10.962702], [4.001383, 1.284286, 18.507941], [1.323642, 4.069613, 3.910967], [1.409253, 4.151669, 11.411859], [1.447103, 4.193835, 18.740527], [4.015692, 4.176296, 3.586579], [4.133631, 4.062044, 11.024898], [4.200426, 3.972581, 18.520525], [5.220258, 5.354509, 5.582971], [5.197767, 5.35548, 13.051827], [3.003276, 2.699393, 5.586668], [3.031271, 2.697752, 13.051827], [2.987245, 2.772733, 20.566732], [0.026368, -0.069805, -0.133181], [0.0, 5.463, 7.458187], [-0.023442, 5.465456, 14.910291], [2.7315, 2.7315, 7.458187], [2.754433, 2.725369, 14.907668], [-0.020657, 5.455315, 3.693984], [0.0, 5.463, 11.187281], [0.020781, 5.47684, 18.636001], [2.756269, 2.74093, 3.721218], [2.7315, 2.7315, 11.187281], [2.667378, 2.731835, 18.645604], [2.738641, 5.40437, 1.816106], [2.749556, 5.376592, 9.322734], [2.758119, 5.372665, 16.803016], [0.044633, 2.391391, 1.790049], [0.024062, 2.444758, 9.322734], [0.110468, 2.452509, 16.743483], [2.716628, 0.074741, 5.560494], [2.713444, 0.086408, 13.051827], [5.45868, 3.027061, 5.596878], [5.438938, 3.018242, 13.051827], [5.247613, 2.978932, 20.30739], [1.279656, 1.623138, 22.434407], [1.229991, 1.634028, 30.626435], [1.224341, 1.643948, 38.727952], [3.847663, 1.241155, 22.628356], [3.828937, 1.230033, 30.626444], [3.824355, 1.232289, 38.747487], [4.047989, 1.365915, 0.131478], [1.661375, 4.244089, 22.516935], [1.633983, 4.232985, 30.626434], [1.640495, 4.241469, 38.720975], [4.265675, 3.82495, 22.623256], [4.232929, 3.82899, 30.626443], [4.233574, 3.827857, 38.741363], [4.120502, 4.074615, 0.050842], [0.064135, 0.014447, 24.654612], [1.7e-05, 3.1e-05, 32.72644], [0.035217, -0.012168, 40.84634], [2.674554, 2.731709, 24.492999], [2.731387, 2.73149, 32.573008], [2.702906, 2.74275, 40.693001], [1.513071, 1.097918, 26.619518], [1.501413, 1.097493, 34.673013], [1.488254, 1.112183, 42.84006], [4.372334, 1.499242, 26.569205], [4.365467, 1.501489, 34.673004], [4.358446, 1.499397, 42.759717], [1.109122, 3.964094, 26.611217], [1.097421, 3.961536, 34.673015], [1.105872, 3.976242, 42.867938], [3.978726, 4.360013, 26.564049], [3.961475, 4.365532, 34.673005], [3.964026, 4.365663, 42.779514], [5.300945, 5.308004, 20.49158], [5.449416, 5.464404, 28.531685], [5.462871, 5.462993, 36.619578], [5.370394, 5.495929, 44.809114], [2.745597, 2.734325, 28.68572], [2.731501, 2.731535, 36.77301], [2.831486, 2.698374, 44.891905], [0.012692, 5.496074, 22.571336], [-4e-05, 5.463009, 30.626439], [0.00244, 5.465249, 38.742604], [2.749531, 2.748782, 22.548362], [2.73146, 2.731509, 30.626439], [2.728201, 2.735844, 38.725519], [2.721567, 2.767391, -0.065996], [0.013956, 5.464765, 26.595039], [-5.6e-05, 5.463012, 34.673009], [-0.006284, 5.467847, 42.847191], [2.737227, 2.730627, 26.588886], [2.731444, 2.731512, 34.673009], [2.73593, 2.735304, 42.778792], [2.745708, 5.460191, 24.579622], [2.731425, 1.9e-05, 32.649718], [2.730851, 0.009015, 40.771252], [0.018966, 2.736975, 24.56318], [-2.1e-05, 2.731502, 32.64973], [0.001719, 2.740746, 40.773417], [2.682454, 5.563002, 20.528713], [2.738362, 5.457434, 28.61023], [2.731463, 5.463005, 36.6963], [2.738555, 5.46995, 44.836551], [0.004566, 2.728582, 28.608081], [5.46291, 2.731523, 36.696288], [5.463878, 2.719152, 44.862755]]}}, "run_times": ["r²SCAN relaxation of a strained layer in the DFT code, 4 runs (20 atoms): 43 to 119 s each on 16 vCPUs (Intel Xeon).", "r²SCAN bands and permittivity of a strained layer in the DFT code (20 atoms): 93 s on 16 vCPUs (Intel Xeon).", "r²SCAN, HSE06, dielectric-dependent hybrid and spin–orbit levels of a strained layer in the DFT code, 2 runs (20 atoms): 125 to 132 s each on 16 vCPUs (AMD EPYC).", "r²SCAN bands and permittivity of a strained layer in the DFT code (20 atoms): 479 s on 16 vCPUs (Intel Xeon).", "r²SCAN relaxation of the superlattice (120 atoms): 218 s on 16 vCPUs (Intel Xeon)."]}